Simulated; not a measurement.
{"formula": "PdAs2O6", "space_group": "P-31m", "property": "altermagnetism and spin splitting", "method": {"name": "r²SCAN", "program": "dft", "known_error": "Its classing of a given order agreed with a second analysis for all 137 antiferromagnets in our tests, so it is as sure as the calculated order and structure."}, "notes": ["In the calculated order, spins are opposed in all of the Pd–Pd pairs at 4.69 Å and in none at 4.84 Å. The real crystal's pattern can be another.", "The remaining notes are on the crystal's structure and ground state.", "r²SCAN can choose the wrong magnetic order, or give one to a crystal that really has none."], "caution": "The crystal's structure or ground state is in some doubt; see the notes after the results.", "values": {"is_altermagnet": false, "largest_spin_moment_within_a_sphere_μB": 1.36}, "measured": ["Measured: ordered moment 1.92 μB (for Pd, 5 K, neutron powder diffraction).", "Measured: ordered moment 1.92 μB (for Pd, at 5 K, by neutron diffraction, on a powder)."], "structure": {"cell": {"a": 4.842, "c": 4.688}, "sites": [["Pd", "1a", 0, 0, 0], ["As", "2d", "1/3", "2/3", 0.5], ["O", "6k", 0.3719, 0, 0.2838]], "relaxed_in": "r²SCAN", "starting_structure": "a calculated one from the Materials Project"}, "ground_state": {"method": "r²SCAN", "program": "dft", "energy_above_hull_meV_per_atom": 0, "magnetic_order": "antiferromagnetic"}, "notes_on_the_results": {"notes": ["It isn't an altermagnet, since a translation takes one spin's atoms to the other's, which makes the two spins' bands the same at every k-point. None of the orders that were searched is one.", "The remaining notes are on the crystal's structure and ground state.", "Without a U, the gap in r²SCAN of a compound with moments on an open d shell can be several times too narrow."]}}